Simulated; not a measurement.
{"formula": "LiCaPuCl6", "space_group": "P-31c", "property": "relaxed structure and formation energy", "method": {"name": "r²SCAN+rVV10", "program": "dft", "known_error": "On compounds of Pa to Cm in our tests, with or without rVV10, it missed over 50 measured formation enthalpies by 0.07 to 0.08 eV per atom and 147 volumes by 2.2% on average."}, "notes": ["A learned potential took the relaxation's first steps, and DFT finished it. No distortion of lower symmetry was looked for, except any that an order of spins or orbitals brings, so the crystal may be unstable against one.", "The values with spin–orbit coupling rest on a further run, with no atom moved and the spins started along c. All the others leave it out. With Pa to Cm we haven't tested the coupling's effect on the formation energy against measurement, and it can differ much between functionals and between programs.", "The hull is built from a list of measured and predicted phases of these elements, in the same method. Most of those were relaxed by a learned potential and then loosely by DFT, which in a few left the potential's cell as it was.", "In our tests the cohesive energies of Th to Cm missed by up to 1 eV per atom.", "The density takes Pu's mass number as 244.", "The formation energy is relative to bcc Li, fcc Ca, distorted δ-Pu (not its usual form, antiferromagnetic in r²SCAN+rVV10, unlike the real metal) and Cl₂ molecules.", "Our list of phases has no other structure of this formula, so none was compared.", "A partly filled 5f shell has several states in r²SCAN, and a calculation can end in one that is up to 0.1 eV per atom above the lowest, with another gap and another ranking of the magnetic orders.", "The moments on plutonium are the spins alone, without the orbital moment, which opposes the spin and is usually as large or larger. The real moments on plutonium, and their order, may be quite different, or they may vanish. With five 5f electrons plutonium's real moment is about 1 μB at most, and with six it is zero, so a larger spin here doesn't mean a larger real moment.", "Plutonium has no stable isotope, so this crystal is radioactive.", "With spin–orbit coupling a gap in r²SCAN+rVV10 is usually too narrow, so it needn't be nearer the real one than the gap without.", "r²SCAN+rVV10 can choose the wrong magnetic order, or give one to a crystal that really has none."], "caution": "Some of these results are doubtful; see the notes after them.", "structure": {"cell": {"a": 6.659, "c": 12.014}, "sites": [["Li", "2c", "1/3", "2/3", 0.25], ["Ca", "2b", 0, 0, 0], ["Pu", "2d", "2/3", "1/3", 0.25], ["Cl", "12i", 0.0187, 0.3506, 0.1274]], "relaxed_in": "r²SCAN+rVV10", "before_relaxation": {"source": "a calculated one from the Alexandria database", "space_group": "P-31c", "cell": {"a": 6.754, "c": 12.217}, "sites": [["Li", "2c", "1/3", "2/3", 0.25], ["Ca", "2b", 0, 0, 0], ["Pu", "2d", "2/3", "1/3", 0.25], ["Cl", "12i", 0.0131, 0.3466, 0.1292]]}}, "values": {"formation_energy_eV_per_atom": -2.482, "energy_above_hull_meV_per_atom": 44, "cohesive_energy_eV_per_atom": 4.19, "band_gap_eV": 1.12, "gap_is_direct": true, "least_direct_gap_eV": 1.12, "density_g_per_cm3": 3.63, "volume_Å3_per_atom": 25.63, "magnetic_order": "ferromagnetic", "kind_of_order_is_decided_in_this_method": false, "net_moment_μB_per_formula_unit": 5.0, "formation_energy_with_spin_orbit_eV_per_atom": -2.47, "band_gap_with_spin_orbit_eV": 0.97, "dimensions_of_bonding": 3, "is_polar": false, "nearest_neighbours_Å": {"Li–Cl": 2.57, "Pu–Cl": 2.72, "Ca–Cl": 2.74}, "neighbours": {"Li": "6 Cl at 2.57 Å [LiCl₆ octahedron]", "Ca": "6 Cl at 2.74 Å [CaCl₆ octahedron]", "Pu": "6 Cl at 2.72 Å [PuCl₆ octahedron, angles 84 to 93°]", "Cl": "1 Li at 2.57 Å, 1 Pu at 2.72 Å and 1 Ca at 2.74 Å"}, "shortest_distances_of_other_pairs_Å": {"Li–Pu": 3.84}, "lowest_mixture_of_other_formulas": [{"formula": "PuCl3", "space_group": "P6_3/m", "share_of_atoms": 0.444, "formation_energy_eV_per_atom": -2.514, "structure_is_from": "the Materials Project"}, {"formula": "CaCl2", "space_group": "Pbca", "share_of_atoms": 0.333, "formation_energy_eV_per_atom": -2.808, "structure_is_by_analogy": true}, {"formula": "LiCl", "space_group": "Fm-3m", "share_of_atoms": 0.222, "formation_energy_eV_per_atom": -2.126, "structure_is_from": "the Materials Project"}], "energy_above_that_mixture_meV_per_atom": 44}, "notes_on_the_results": {"notes": ["The lowest orders that were compared lie within 1 meV per magnetic atom of each other, so in this method the crystal would order only below about 10 K, if at all, unless other pairs of spins couple more strongly.", "Through its 6 Cl, Li shares edges with 3 Pu, and corners with 6 Ca. Through its 6 Cl, Ca shares corners with 6 Li and 6 Pu. Through its 6 Cl, Pu shares edges with 3 Li, and corners with 6 Ca.", "The CaCl₂ in the mixture lies 10 meV per atom below a measured form, which is in space group Pnnm (COD 1011280).", "The magnetic order is undecided, since the lowest states are too close to rank with confidence.", "A distortion to a lower symmetry strains the crystal by up to 0.5%, which is averaged out in the structure that is given. Before that averaging, Pu has 6 Cl (4 at 2.71 and 2 at 2.74 Å).", "The band gap is direct, at M. Both edges of the gap belong to the majority spin. The valence bands are as high at L, to within 0.01 eV. r²SCAN puts the filled 5f levels of plutonium too high and the empty ones too low, so the real gap may be much wider than r²SCAN's, as it was by 1.5 to 2 eV in our tests of three dioxides."]}, "run_times": {"relaxation_and_ground_state": ["The learned potential PET-OMat, first guess at the structure, which DFT may not use (18 atoms): 7 s on 4 vCPUs (Intel Xeon).", "r²SCAN+rVV10 single point (18 atoms, 32 k-points, spin-polarised): 2.2 min on 4 vCPUs (Intel Xeon).", "r²SCAN+rVV10 single point, 23 runs (spin-polarised): from 19 s (18 atoms, 48 k-points, light settings) to 5.2 min (18 atoms, 108 k-points) on 16 vCPUs (Intel Xeon), summing to 31 min.", "r²SCAN+rVV10 relaxation, 3 runs (spin-polarised): from 4.2 min (18 atoms, 108 k-points, 7 steps) to 5.1 min (36 atoms, 12 k-points, 6 steps) on 16 vCPUs (Intel Xeon), summing to 14 min.", "r²SCAN+rVV10 single point with band energies, 3 runs (18 atoms, spin-polarised): from 51 s (18 k-points, bands at 16 k-points) to 2.1 min (108 k-points, bands at 31 k-points) on 16 vCPUs (Intel Xeon), summing to 4.2 min.", "r²SCAN+rVV10+SOC single point with band energies, 2 runs (18 atoms, 18 k-points): 4.3 min (bands at 16 k-points) and 14 min (with a search for the band edges over many further k-points) on 16 vCPUs (Intel Xeon).", "Together these used 18 vCPU-hours."]}}